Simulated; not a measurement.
{"formula": "Cr2Rh3", "space_group": "I4/mmm", "property": "magnetic ordering temperature, exchange couplings and magnons", "method": {"name": "r²SCAN linear response, with a classical Monte Carlo", "program": "The DFT code and UppASD 6.0.2"}, "notes": ["The spins are turned slightly, with all the electrons free to relax, and the energy is mapped on E = −Σ J e·e over pairs of unit vectors, so a positive J favours parallel spins.", "The Curie–Weiss temperature is much rougher than an ordering temperature, and can have the wrong sign where couplings compete.", "A coupling's neighbours are the number of such pairs that an atom of its first site has, on average.", "The remaining notes are on the crystal's structure and ground state.", "r²SCAN can give a metal moments that are too large, or that the real one lacks, and can choose the wrong order.", "r²SCAN's large moments on Cr made several metals' volumes over 5% too large in our tests."], "caution": "Some of these results are doubtful; see the notes after them.", "structure": {"cell": {"a": 2.695, "c": 18.638}, "sites": [["Cr", "4e", 0, 0, 0.4008], ["Rh", "2a", 0, 0, 0], ["Rh", "4e", 0, 0, 0.1976]], "relaxed_in": "r²SCAN", "starting_structure": "a calculated one from the Alexandria database"}, "values": {"neel_temperature_K": 770, "mean_field_temperature_K": 1320, "curie_weiss_temperature_K": -974, "model_keeps_the_order": true, "magnon_bandwidth_meV": 376, "fastest_magnon_speed_km_per_s": 89, "mean_spins_with_what_they_induce_μB": {"Cr": 2.12}, "chief_couplings": [{"pair": "Cr–Cr", "distance_Å": 2.69, "neighbours": 4, "spins": "opposed", "J_meV": -71.9}, {"pair": "Cr–Cr", "distance_Å": 3.7, "neighbours": 1, "spins": "parallel", "J_meV": -13.4}, {"pair": "Cr–Cr", "distance_Å": 3.81, "neighbours": 4, "spins": "parallel", "J_meV": -4.5}, {"pair": "Cr–Cr", "distance_Å": 4.57, "neighbours": 4, "spins": "opposed", "J_meV": -11.4}, {"pair": "Cr–Cr", "distance_Å": 5.31, "neighbours": 4, "spins": "parallel", "J_meV": 12.4}, {"pair": "Cr–Cr", "distance_Å": 5.39, "neighbours": 4, "spins": "parallel", "J_meV": 6.6}, {"pair": "Cr–Cr", "distance_Å": 7.06, "neighbours": 12, "spins": "opposed", "J_meV": 3.1}, {"pair": "Cr–Cr", "distance_Å": 7.06, "neighbours": 4, "spins": "parallel", "J_meV": 1.6}, {"pair": "Cr–Cr", "distance_Å": 8.02, "neighbours": 2, "spins": "parallel", "J_meV": -4.8}, {"pair": "Cr–Cr", "distance_Å": 8.02, "neighbours": 2, "spins": "opposed", "J_meV": -2.9}]}, "ground_state": {"method": "r²SCAN", "program": "dft", "energy_above_hull_meV_per_atom": null, "magnetic_order": "antiferromagnetic"}, "notes_on_the_results": {"notes": ["In this calculation it is a metal.", "All of one atom's couplings add up to: Cr +331 meV. In such a sum each counts as positive where it favours this order. The model fades them out between 12 and 24 Å, and each sum is of the faded ones, though the chief couplings are given whole. Pairs that the crystal's symmetry relates have different couplings in this order, which no Heisenberg model on a rigid lattice would give. The couplings are therefore averaged, and then add up to: Cr +341 meV. In the model, parallel spins lie 297 meV per spin above this order, with the structure held.", "In the model this order is stable against every small turn, so no spiral, canting or other order lies lower. That is for the averaged couplings. With those that were calculated, a small turn lowers this order's energy. But the DFT code, with all the couplings that its k-mesh gives and none faded out, warned that the order is unstable. So it is doubtful that the order holds, though the model keeps it.", "In one direction its order has next to no stiffness, since its layers or chains are hardly coupled or since couplings cancel, and a lone layer or chain of such spins never quite orders. So the Monte Carlo's figure is only an estimate: the temperature at which the order spreads across the finite sample that was simulated, or across one of its layers. Whether and where the real crystal orders would depend on its anisotropy and on quantum fluctuations, which are left out.", "The magnons are from linear spin-wave theory without anisotropy. The long waves' speed in the slowest direction couldn't be settled. The higher magnons would be broadened by the electrons' spin flips.", "The response is on a k-mesh of 800 points, with a smearing of 0.1 eV.", "A metal's distant couplings converge slowly. In our test on 142 metals of up to 16 atoms, by the force theorem, a k-mesh 1.5 times as fine, with the couplings faded out by 36 Å, changed the mean-field temperature by a median 1%. It changed those stiffnesses and magnon speeds that we would give as values by a median 3%, and one in ten by over 14%, and it reversed the order's stability against small turns in 9 of the metals.", "The remaining notes are on the crystal's structure and ground state.", "The energy above the hull isn't given, since it didn't pass our checks."]}, "run_times": {"this_property": ["r²SCAN single point (10 atoms, 100 k-points, spin-polarised, light settings): 11 s on 4 vCPUs (AMD EPYC).", "r²SCAN single point with exchange couplings (10 atoms, 800 k-points, spin-polarised): 11 min on 8 vCPUs (Intel Xeon).", "UppASD, classical Heisenberg Monte Carlo temperature scan with the model's ground state and spin waves (4 spins and 3,370 couplings per cell, supercells of some thousands of spins): 5.6 min on 4 vCPUs (AMD EPYC).", "Together these used 1.9 vCPU-hours."]}}